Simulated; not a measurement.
{"formula": "ZrF4", "space_group": "P4_2/m", "property": "vacancy", "of": {"defect": "F vacancy", "charge": 0}, "method": {"name": "r²SCAN supercell, relaxed in a fixed cell", "program": "dft", "known_error": "In 25 pure metals the vacancy's energy was 0.3 eV from the measured one on average and up to 1.1 eV off, and five vacancies other than O's in compounds with a gap were 0.2 to 1.1 eV too low; no alloy or metallic compound was checked, and of magnetic compounds only two oxides, whose O vacancies were 0.3 and 0.9 eV too high."}, "notes": ["Only the neutral defect was calculated, though in a crystal with a gap a charged one may cost less.", "An element's sites are numbered in the order in which the structure lists them.", "The remaining notes are on the crystal's structure and ground state.", "The gap of a halide in r²SCAN is typically 25 to 35% too narrow, by our tests."], "values": {"formation_energy_with_its_atom_put_in_its_element_eV": null, "element_as": null, "change_of_net_moment_muB": null}, "structure": {"cell": {"a": 7.917, "c": 7.73}, "sites": [["Zr", "8k", 0.1804, 0.3173, 0.2301], ["F", "4i", 0, 0.5, 0.2982], ["F", "4j", 0.1646, 0.4617, 0], ["F", "4j", 0.2082, 0.1715, 0], ["F", "4j", 0.3188, 0.8046, 0], ["F", "8k", 0.0597, 0.7886, 0.1928], ["F", "8k", 0.2968, 0.5638, 0.2871]], "relaxed_in": "r²SCAN", "starting_structure": "a measured one from the Crystallography Open Database"}, "ground_state": {"method": "r²SCAN", "program": "dft", "energy_above_hull_meV_per_atom": 0, "magnetic_order": "none"}, "notes_on_the_results": {"notes": ["Its energy isn't settled. On one site it lies lower with no atom moved than in any relaxation that finished, so its lowest form wasn't found. In a supercell of 80 atoms that repeats every 11.1 Å, the calculation gave 5.86 eV for the vacancy on F1, against F₂ molecules. The cell's net moment changed by 1.00 μB. A lone vacancy's energy in this crystal may be very different, so nothing here counts as a value. A learned potential (PET-OMat) gave DFT its first guess."]}, "run_times": {"this_property": ["The learned potential PET-OMat, relaxations of a supercell with a vacancy (79 atoms, 6 defect positions): 2.9 min on 16 vCPUs (Intel Xeon).", "r²SCAN relaxation in a fixed cell, 21 runs (2×2×2 k-mesh): from 18 s (79 atoms, 7 steps) to 2.6 min (79 atoms, spin-polarised, 9 steps) on 16 vCPUs, summing to 17 min.", "r²SCAN single point, 29 runs (79 atoms, spin-polarised): from 13 s to 2.0 min (both of those: 2×2×2 k-mesh) on 16 vCPUs, summing to 21 min.", "r²SCAN single point, 2 runs (40 atoms): 17 s (16 k-points) and 34 s (32 k-points) on 4 vCPUs (Intel Xeon).", "Together these used 11 vCPU-hours.", "Its runs, timed or not, include those on the perfect crystal, but not any shared ones behind its element's energy."]}}